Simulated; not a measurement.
{"formula": "Mg6Au5In", "space_group": "Immm", "property": "Bader charges", "method": {"name": "r²SCAN, with Bader's analysis of the density", "program": "our DFT code", "known_error": "In our tests on over 100 crystals, our DFT code's and VASP's mean charges of an element differed by 0.01 e in the median, and by about 0.3 e at most, in perchlorates, where our DFT code's match a calculation with all the electrons."}, "notes": ["Sites are numbered by element in the order of the structure's list, and are given only where an element's atoms differ by 0.05 e or more.", "A Bader charge is not an oxidation state: in a salt it's usually smaller, and in an alloy it also counts how the atoms share the space.", "Our own script averages the atoms' charges, and gives any maximum of the density on a bond between two like atoms of a non-metal or metalloid to those atoms.", "Electrons between the atoms, as in an electride, count as an atom's unless the density has a maximum there.", "The values leave out spin–orbit coupling."], "structure": {"cell": {"a": 4.665, "b": 6.669, "c": 14.009}, "sites": [["Mg", "4g", 0, 0.2286, 0], ["Mg", "8l", 0, 0.2608, 0.3261], ["Au", "2b", 0, 0.5, 0.5], ["Au", "4i", 0, 0, 0.1692], ["Au", "4j", 0.5, 0, 0.3453], ["In", "2c", 0.5, 0.5, 0]], "relaxed_in": "r²SCAN", "starting_structure": "a calculated one from the Alexandria database"}, "values": {"mean_charges_e": {"Mg": 1.61, "Au": -1.8, "In": -0.65}, "charges_of_unlike_sites_e": {"Au1": -1.87, "Au2": -1.79, "Au3": -1.77}, "mean_basin_volumes_Å3": {"Mg": 5.9, "Au": 31.1, "In": 27.2}}, "ground_state": {"method": "r²SCAN", "program": "our DFT code", "energy_above_hull_meV_per_atom": 23, "magnetic_order": "none"}, "run_times": {"this_property": ["Our DFT code, r²SCAN single point with Bader charges (12 atoms, 432 k-points): 12 s on 16 vCPUs (AMD EPYC)."]}}